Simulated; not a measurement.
{"material": "amorphous SiO₂/largely crystalline HfO₂ with an oxide layer of 75% U and 25% Be", "family": "dipole layers between amorphous silica and largely crystalline hafnia", "design": {"dopant": "Be", "codopant": "U", "share": 75}, "added_cations_1e14_per_cm2": {"Be": 1.81, "U": 5.44}, "method": "Learned potentials made this structure. NEP89 quenched the two films, and PET-MAD relaxed them, and then, with every mass set to 25 u, melted the middle of the stack at 5000 K, held it at 3200 K for 4.5 ps, cooled it to 1400 K in 9 ps and then to 100 K, and relaxed it. r²SCAN at 500 eV (PAW, Γ point, dipole correction) then relaxed it for up to 12 steps, towards 0.12 eV/Å. Atoms tagged 0 stayed where the potentials put them, and those tagged 2 moved as one body. The undoped stacks' and crystalline oxides' values were calculated beforehand in the DFT code, with the same PAW files. A threshold shift is the vacuum step of a blank, which is the same stack with a layer of HfO₂, less this stack's.", "check_against_measurements": "This method missed its check: for six elements, differences between mean shifts were 0.32 V off, where 0.25 was allowed and predicting no change gives 0.44. That supports a large change's direction, and not its size. The other quantities are unchecked. No measured shift was compared for Be. No measured shift was compared for U.", "limits": "There is no silicon channel, gate metal or fixed charge, and the layer was put at the interface by hand. The potentials have no explicit long-range electrostatics. PET-MAD's energies favour large dipoles more than r²SCAN's do, so it probably exaggerates differences between layers. The slab's free faces can set its gap. The melt's height is fixed by an assumed volume for each oxide, which the added thickness mostly repeats.", "note": "This is one small glass. Its step scatters from glass to glass by 0.6 to 1.2 V, depending on the layer, so only the mean of many is a prediction. A state's shares are as the DFT code divides it among the atoms, and another division would give other shares.", "zero_of_the_shifts": "The blank only adds HfO₂ to HfO₂, which should shift nothing, yet its vacuum step lies 0.26 ± 0.05 V from that of the stack with no layer, for an unknown cause. So the zero of these shifts is unsure by about that much, and those from the blank were mostly more negative than the measured ones. This layer's mean shift is negative from the blank and positive from the stack with no layer, so the calculation doesn't show which way it moves a threshold.", "threshold_shift_of_all_cells_V": {"mean": -0.044, "standard_error": 0.062, "cells": 123, "mean_from_the_stack_with_no_layer": 0.228}, "r2SCAN": {"vacuum_step_hafnia_less_silica_eV": -0.881, "slab_gap_eV": 1.6, "highest_filled_state_shares": {"O": 0.95, "Si": 0.0, "Hf": 0.05, "U": 0.0, "Be": 0.0}, "lowest_empty_state_shares": {"O": 0.09, "Si": 0.0, "Hf": 0.0, "U": 0.9, "Be": 0.0}, "threshold_shift_V": -0.408, "largest_force_left_eV_per_angstrom": 0.068, "dopants": {"Be": {"effective_coordination_number": 3.41, "oxygen_bond_angstrom": 1.595, "share_of_its_oxygens_on_Si": 0.14, "share_of_its_oxygens_on_Hf": 0.57}, "U": {"effective_coordination_number": 3.65, "oxygen_bond_angstrom": 1.956, "share_of_its_oxygens_on_Si": 0.12, "share_of_its_oxygens_on_Hf": 0.48}}, "Si_O_Si_bridges": 46, "oxygens_on_one_Si": 4, "O_O_bonds": 0}, "structure_from_the_learned_potentials": {"cell_angstrom": [10.5, 10.5, 29.0], "elements": "O O O Si O Si Si Si Si O O O Si O O Si O O Si O Si O O Si O Si O Si O Si O O O O O Si O O Si O Si O O O O O O Si O O O O O O O Si O Si Si Si Si O Si O O O O O Si O O O O Hf O Hf Hf O O O O O O O O O Hf Hf O O O Hf O Hf O O O O Hf O Hf O O O Hf O Hf Hf O O O O Hf Hf Hf O Hf Hf O Hf O O O Hf Hf Hf O O O Hf O Hf O O O O O O O O Hf O O O U O O O U O O O O Be O O U O O U O O U O O Be O O O O O U", "tags": "1010011110010111110000110000100011111101010100100001000111101011010101002212212212222111212111222221221121112122122111121111221212211121211112221111111111111111111111111111", "positions_angstrom": [[3.042, 5.612, 9.95], [8.64, 5.703, 7.287], [2.514, 9.93, 8.776], [5.654, 4.928, 6.477], [6.681, 10.021, 8.587], [6.011, 0.949, 8.888], [0.662, 3.92, 11.928], [3.352, 6.762, 11.122], [1.783, 4.925, 9.093], [6.353, 4.644, 7.924], [8.553, 8.902, 7.169], [0.808, 2.301, 12.07], [1.719, 0.686, 8.268], [8.323, 1.246, 12.227], [7.814, 6.124, 11.555], [10.347, 9.177, 10.492], [4.723, 0.616, 9.813], [9.456, 8.255, 11.489], [2.967, 1.622, 5.699], [2.766, 3.223, 5.388], [8.082, 9.222, 8.666], [2.188, 3.916, 7.757], [7.778, 7.847, 9.506], [1.475, 1.146, 11.169], [8.873, 7.211, 5.14], [7.969, 4.474, 8.134], [9.904, 9.843, 5.128], [2.728, 4.519, 6.342], [9.606, 4.304, 11.997], [0.227, 0.651, 5.669], [0.451, 7.987, 6.51], [4.494, 1.259, 5.206], [7.117, 3.566, 11.742], [9.3, 9.933, 9.484], [8.443, 4.472, 9.642], [2.388, 8.396, 9.059], [0.631, 10.27, 11.377], [9.301, 6.394, 18.344], [8.563, 2.838, 5.746], [1.352, 1.536, 9.587], [8.208, 5.837, 5.716], [7.032, 1.771, 9.864], [2.876, 1.287, 7.293], [5.63, 1.431, 12.091], [8.455, 3.114, 7.36], [5.592, 3.574, 5.612], [2.193, 6.925, 12.244], [9.53, 8.482, 5.956], [0.432, 0.506, 7.285], [6.58, 5.996, 5.669], [1.726, 0.815, 5.007], [3.451, 8.085, 10.19], [4.114, 5.325, 6.603], [0.811, 6.047, 8.296], [7.326, 1.817, 5.331], [7.985, 7.648, 11.104], [4.618, 9.516, 12.134], [4.496, 0.464, 11.433], [5.447, 8.192, 12.585], [1.43, 6.865, 7.044], [7.043, 1.965, 11.501], [1.761, 5.754, 5.893], [8.238, 4.605, 11.239], [1.038, 4.227, 10.349], [8.563, 4.352, 5.06], [1.361, 4.555, 13.255], [5.712, 1.647, 7.444], [6.94, 8.485, 11.982], [5.797, 2.002, 5.874], [0.864, 8.248, 9.647], [2.737, 7.598, 7.674], [9.898, 2.016, 5.365], [8.15, 2.97, 22.18], [9.624, 9.969, 23.564], [9.128, 10.376, 15.962], [9.626, 2.969, 23.564], [1.786, 8.219, 22.461], [1.553, 1.257, 16.72], [0.42, 4.717, 23.932], [2.9, 6.469, 22.177], [7.156, 10.497, 14.298], [5.62, 6.471, 21.983], [8.478, 1.22, 23.993], [3.227, 4.719, 23.991], [8.148, 6.472, 22.181], [4.268, 1.136, 20.081], [5.216, 3.006, 19.884], [3.062, 7.973, 17.829], [0.419, 8.22, 23.935], [9.538, 0.951, 20.041], [5.619, 9.969, 21.983], [5.501, 9.986, 19.73], [6.722, 4.707, 20.396], [0.225, 6.488, 19.866], [0.373, 2.968, 21.976], [5.668, 1.219, 23.94], [2.902, 2.969, 22.176], [8.479, 8.221, 23.993], [4.373, 2.968, 23.567], [8.314, 7.698, 16.248], [7.037, 1.22, 22.468], [3.226, 1.22, 23.99], [9.526, 4.743, 20.203], [9.837, 9.36, 18.05], [7.038, 4.72, 22.467], [2.406, 4.31, 16.348], [5.32, 6.479, 19.797], [0.28, 9.772, 19.853], [0.37, 9.968, 21.978], [3.649, 2.93, 18.369], [0.371, 6.47, 21.978], [8.48, 4.722, 23.992], [8.183, 8.108, 18.625], [7.035, 8.22, 22.47], [1.789, 4.717, 22.461], [1.527, 1.25, 20.153], [2.675, 4.739, 18.641], [2.791, 1.123, 18.554], [9.915, 2.479, 15.234], [4.37, 9.969, 23.568], [1.483, 8.17, 20.404], [4.682, 3.362, 15.051], [1.536, 4.742, 20.331], [8.013, 4.772, 18.8], [1.788, 1.22, 22.46], [9.624, 6.47, 23.564], [0.886, 3.421, 18.194], [5.668, 4.718, 23.937], [4.274, 8.304, 19.541], [4.371, 6.468, 23.567], [5.623, 2.968, 21.982], [0.581, 9.94, 16.498], [9.445, 8.179, 20.205], [6.809, 6.514, 18.482], [3.226, 8.219, 23.989], [1.648, 8.297, 16.032], [0.419, 1.22, 23.932], [6.81, 1.232, 20.176], [1.606, 6.527, 18.32], [6.037, 5.816, 15.615], [10.434, 2.913, 19.898], [2.898, 9.969, 22.177], [8.148, 9.97, 22.18], [5.667, 8.219, 23.942], [1.546, 6.616, 14.308], [10.275, 7.18, 13.983], [4.314, 10.392, 17.918], [4.59, 8.155, 16.472], [8.396, 6.155, 15.257], [6.154, 3.671, 18.212], [8.636, 2.814, 18.859], [2.989, 0.98, 11.677], [1.806, 9.731, 18.315], [8.202, 1.519, 19.56], [6.778, 8.346, 20.284], [6.345, 1.611, 16.402], [0.888, 3.347, 15.92], [8.116, 4.8, 14.14], [7.988, 4.445, 16.692], [5.65, 10.127, 16.197], [4.171, 4.725, 20.148], [4.367, 0.172, 15.069], [8.983, 0.31, 14.058], [4.066, 6.168, 18.133], [4.796, 6.835, 11.89], [4.968, 7.069, 15.287], [3.342, 6.438, 14.784], [6.762, 9.622, 17.951], [5.603, 7.988, 14.164], [0.046, 5.302, 15.638], [0.349, 10.478, 14.243], [6.095, 3.729, 16.096]]}, "structure_after_r2SCAN": {"cell_angstrom": [10.5, 10.5, 29.0], "elements": "O O O Si O Si Si Si Si O O O Si O O Si O O Si O Si O O Si O Si O Si O Si O O O O O Si O O Si O Si O O O O O O Si O O O O O O O Si O Si Si Si Si O Si O O O O O Si O O O O Hf O Hf Hf O O O O O O O O O Hf Hf O O O Hf O Hf O O O O Hf O Hf O O O Hf O Hf Hf O O O O Hf Hf Hf O Hf Hf O Hf O O O Hf Hf Hf O O O Hf O Hf O O O O O O O O Hf O O O U O O O U O O O O Be O O U O O U O O U O O Be O O O O O U", "tags": "1010011110010111110000110000100011111101010100100001000111101011010101002212212212222111212111222221221121112122122111121111221212211121211112221111111111111111111111111111", "positions_angstrom": [[3.03, 5.52, 9.92], [8.64, 5.703, 7.287], [2.463, 9.917, 8.812], [5.654, 4.928, 6.477], [6.681, 10.021, 8.587], [5.968, 0.93, 8.859], [0.544, 3.817, 11.841], [3.269, 6.675, 11.082], [1.75, 4.892, 9.071], [6.353, 4.644, 7.924], [8.553, 8.902, 7.169], [0.664, 2.208, 12.004], [1.719, 0.686, 8.268], [8.228, 1.332, 12.088], [7.816, 6.146, 11.598], [10.313, 9.165, 10.464], [4.67, 0.584, 9.765], [9.376, 8.339, 11.51], [2.967, 1.622, 5.699], [2.766, 3.223, 5.388], [8.082, 9.222, 8.666], [2.188, 3.916, 7.757], [7.786, 7.834, 9.493], [1.44, 1.116, 11.124], [8.873, 7.211, 5.14], [7.969, 4.474, 8.134], [9.904, 9.843, 5.128], [2.728, 4.519, 6.342], [9.506, 4.228, 11.974], [0.227, 0.651, 5.669], [0.451, 7.987, 6.51], [4.494, 1.259, 5.206], [6.956, 3.635, 11.612], [9.277, 9.958, 9.483], [8.442, 4.524, 9.637], [2.321, 8.376, 9.052], [0.674, 10.208, 11.318], [8.955, 6.136, 17.932], [8.563, 2.838, 5.746], [1.341, 1.559, 9.562], [8.208, 5.837, 5.716], [6.952, 1.822, 9.787], [2.876, 1.287, 7.293], [5.55, 1.461, 12.022], [8.455, 3.114, 7.36], [5.592, 3.574, 5.612], [2.052, 6.764, 12.147], [9.53, 8.482, 5.956], [0.432, 0.506, 7.285], [6.58, 5.996, 5.669], [1.726, 0.815, 5.007], [3.343, 8.024, 10.198], [4.114, 5.325, 6.603], [0.811, 6.047, 8.296], [7.326, 1.817, 5.331], [7.946, 7.661, 11.093], [4.53, 9.512, 12.041], [4.43, 0.477, 11.38], [5.333, 8.183, 12.493], [1.43, 6.865, 7.044], [6.928, 2.031, 11.4], [1.761, 5.754, 5.893], [8.163, 4.618, 11.218], [0.96, 4.199, 10.306], [8.563, 4.352, 5.06], [1.26, 4.372, 13.196], [5.712, 1.647, 7.444], [6.841, 8.466, 11.924], [5.797, 2.002, 5.874], [0.781, 8.207, 9.602], [2.737, 7.598, 7.674], [9.898, 2.016, 5.365], [7.789, 2.712, 21.778], [9.262, 9.711, 23.163], [8.812, 10.26, 15.689], [9.264, 2.711, 23.163], [1.425, 7.961, 22.06], [1.248, 1.054, 16.358], [0.058, 4.459, 23.53], [2.538, 6.211, 21.775], [6.924, 10.419, 13.987], [5.259, 6.213, 21.581], [8.117, 0.962, 23.591], [2.866, 4.461, 23.589], [7.787, 6.214, 21.779], [3.904, 0.896, 19.748], [4.86, 2.764, 19.509], [2.703, 7.724, 17.569], [0.058, 7.962, 23.534], [9.176, 0.682, 19.613], [5.258, 9.711, 21.582], [5.177, 9.751, 19.375], [6.347, 4.442, 19.994], [-0.133, 6.23, 19.467], [0.012, 2.71, 21.575], [5.306, 0.961, 23.538], [2.54, 2.711, 21.775], [8.118, 7.963, 23.592], [4.012, 2.71, 23.165], [7.974, 7.516, 15.889], [6.676, 0.962, 22.067], [2.865, 0.962, 23.588], [9.167, 4.496, 19.823], [9.544, 9.065, 17.657], [6.677, 4.462, 22.065], [2.125, 4.118, 16.007], [4.987, 6.235, 19.43], [-0.071, 9.523, 19.468], [0.009, 9.71, 21.576], [3.3, 2.689, 17.993], [0.01, 6.212, 21.576], [8.119, 4.464, 23.59], [7.841, 7.858, 18.237], [6.674, 7.963, 22.068], [1.427, 4.46, 22.06], [1.161, 1.028, 19.768], [2.344, 4.493, 18.273], [2.48, 0.887, 18.223], [9.624, 2.259, 14.842], [4.009, 9.711, 23.166], [1.151, 7.907, 19.968], [4.453, 3.202, 14.544], [1.162, 4.463, 19.922], [7.667, 4.525, 18.434], [1.426, 0.962, 22.059], [9.263, 6.212, 23.163], [0.511, 3.194, 17.765], [5.307, 4.46, 23.535], [3.934, 8.076, 19.21], [4.01, 6.21, 23.165], [5.262, 2.71, 21.581], [0.292, 9.73, 16.163], [9.097, 7.926, 19.813], [6.468, 6.272, 18.108], [2.865, 7.961, 23.587], [1.388, 8.07, 15.726], [0.058, 0.962, 23.531], [6.457, 1.0, 19.766], [1.251, 6.261, 17.917], [5.787, 5.652, 15.283], [10.074, 2.662, 19.505], [2.537, 9.712, 21.776], [7.786, 9.712, 21.779], [5.306, 7.961, 23.54], [1.338, 6.421, 14.17], [10.079, 6.915, 13.763], [4.048, 10.225, 17.573], [4.281, 7.959, 16.256], [8.096, 5.91, 14.99], [5.77, 3.467, 17.794], [8.274, 2.572, 18.474], [2.946, 1.028, 11.657], [1.502, 9.527, 17.95], [7.847, 1.263, 19.142], [6.431, 8.091, 19.893], [5.949, 1.425, 16.017], [0.612, 3.114, 15.56], [7.783, 4.508, 13.922], [7.661, 4.201, 16.351], [5.347, 9.888, 15.874], [3.814, 4.476, 19.778], [4.028, -0.081, 14.789], [8.755, 0.176, 13.799], [3.722, 5.934, 17.792], [4.708, 6.798, 11.849], [4.729, 6.919, 15.09], [3.144, 6.286, 14.606], [6.469, 9.407, 17.601], [5.429, 7.975, 14.082], [-0.296, 5.023, 15.397], [0.104, 10.161, 14.028], [5.771, 3.503, 15.712]]}, "run_times": ["melt and quench of 2 cells with the learned potential PET-MAD, 64 runs (172 atoms): 2,895 to 4,950 s each on 4 vCPUs (AMD EPYC, Intel Xeon).", "r²SCAN relaxation, 128 runs (172 atoms): 465 to 4,455 s each on 16 vCPUs (AMD EPYC, Intel Xeon).", "HSE06 single point, 4 runs (172 atoms): 569 to 924 s each on 16 vCPUs (AMD EPYC)."]}